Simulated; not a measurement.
{"property": "capture of carriers at a defect's level", "host": "crystalline InGaZnO₄, with Ga and Zn ordered in rows", "formula": "InGaZnO4", "space_group": "P2/m", "defect": "Ir on a site of Ga", "symbol": "Ir_Ga", "level": "(+1/0)", "series": ["Capture at the levels of Ir_Ga in crystalline InGaZnO₄, with Ga and Zn ordered in rows", "Capture at the (+1/0) level of Ir_Ga in crystalline InGaZnO₄, with Ga and Zn ordered in rows, alone and with a neighbouring defect", "Capture at the (+1/0) level of defects on a site of Ga in crystalline InGaZnO₄, with Ga and Zn ordered in rows", "Capture at the (+1/0) level of Ir on a cation's site, in several hosts"], "method": "Every value is calculated by DFT, and not measured, in our plane-wave PAW DFT code. Each is under its method's name: the screened hybrid HSE06; DD-r²SCAN, which is r²SCAN with a share of 1/ε∞ = 0.247 of unscreened exact exchange; the middle-range hybrid HISS; or plain r²SCAN, whose gap is too narrow. The cell has 168 sites, on r²SCAN's lattice, with one mean-value k-point and smooth cutoffs centred on 510 eV (HSE06 and HISS) and 570 eV (DD-r²SCAN and r²SCAN). Each charge's start came from a search of many sites, shapes and spins in r²SCAN and HSE06. HSE06 relaxed those starts. To find two states that a downhill path joins, one charge's structure is then given the other charge and relaxed. Each method relaxed both states at those spins, and followed each along the line through the minima, with closed shells kept unpolarised. Lower electronic states were searched for at both minima's structures, and not at the other points. The points take a looser SCF tolerance than the default, which moved a test's energy by under 0.2 meV. Where the carrier leaves its orbital on the defect, the difference of the two curves is extended as a straight line. Levels have Kumagai and Oba's correction (Phys. Rev. B 89, 195205), and count from that method's own band edges. The ions beyond the cell are added, as a second vibration that a point charge displaces, to the relaxation energies, Huang–Rhys factors, light, barriers and cross-sections. Cross-sections follow Alkauskas, Yan and Van de Walle (Phys. Rev. B 90, 075202), on each method's anharmonic curves. All take HSE06's electron–phonon coupling with the bands within 26 meV of the edge, uncorrected for the cell's charge, and a point charge's Sommerfeld factor at HSE06's harmonic mean mass. That analysis is by our own code. There is no spin–orbit coupling, dispersion term, vibrational entropy or narrowing of the gap by vibrations.", "lab_check": {"result": "This kind missed most of the marks that were set before it was compared with measurements. Only its levels passed. The figures are HSE06's, mostly for Si, Ge and GaN, and no gate oxide or silicon nitride was checked.", "levels": "Passed in HSE06 and DD-r²SCAN, and missed in the other two. 55 of 57 were found, and missed by 0.13 eV on average (10% of the gap), and by up to 0.67. DD-r²SCAN's missed by 0.13, HISS's by 0.18 and r²SCAN's by 0.28. Differences within a host missed by 0.14 eV, which is 90% of their mean size, though those over 0.2 eV had the right sign in 93% of pairs. The only three in oxides (Ga₂O₃ and ZnO) were all about 0.4 eV too shallow (34 to 71% of their depth). HSE06's gaps of GaN and AlN are 8% too narrow, and the other hybrids' 5 to 16% too wide. Oxides' gaps may be further off.", "relaxation_energies": "Missed. 20 were too large by 0.17 eV on average (53% of the measured mean), as an offset and not a factor, and the other hybrids' were larger still. In GaN about 0.07 eV of that comes from how the measured ones are defined. Changes within a host were good to 28%, and those over 0.1 eV had the right sign in 96% of pairs. Ten phonon energies were 37% too low, largely as they leave out the ions beyond the cell.", "light": "Missed. All 16 energies were too low, by 0.45 eV on average (17%; DD-r²SCAN's missed by 12% and HISS's by 11%) and by up to 1.3 in ZnO, though changes over 0.2 eV within a host all had the right sign. Ten widths in GaN were within 11% on average, but their order was unreliable.", "cross_sections": "Missed badly. 30 of 44 got a value. The 16 that release under three times their relaxation energy were off by a median factor of 10, and by up to 10⁵. The other 14 were off by a median factor of about 6,000, and by up to 10¹⁰ or more, nearly all too low, as were all 7 at attractive centres.", "barriers": "Missed. The cross-sections' own had a value for only 11, which missed by 0.02 eV on average, or as much as their size. Of the 16 classical barriers on the curves, 8 were under 0.1 eV, and the rest were 0.12 to 2.3 eV. So a high barrier or a small cross-section here doesn't show that the real capture is slow."}, "known_error": "A random sample, of 69 levels of 25 defects, was repeated in HSE06 in a cell about twice as large, at one k-point. In gaps over 2 eV the levels moved by 0.3% of the gap on average, the relaxation energies by 1.5% of their mean and the barriers by 5% of theirs. In narrower gaps those were 1.3%, 7% and 27%, the last mostly in a few cases. Cross-sections typically moved under twofold, but at worst by over 10⁵ (in Ge). By the later, fuller set of those repeats, about one in nine distances between the minima, and one in seven Huang–Rhys factors, moved by 10% or more. Searching 26 crossings in all coordinates changed their barriers by about 20% of their mean, and lowered 5 by over 0.1 eV. In a small cell, VASP's HSE06 repeated 172 sums of the two relaxation energies to 0.3% of their mean in the wider gaps, and to 0.5% in the narrower. In one more it ended in another electronic state, and was 55% higher. A barrier that rests on an extended curve is rough. Searching 47 defects again, with three times the random moves, found a state that was over 0.1 eV lower at 5 of their 154 stable charges (3%), all in oxides.", "definitions": "Q is the mass-weighted distance along the straight line from the higher charge's minimum (x = 0) to the lower's (x = 1). A charge's relaxation energy is its energy at the other's structure above its own minimum. Its phonon energy is from the cell's curvature along Q about that minimum, and its Huang–Rhys factor counts the phonons in its relaxation. A barrier on the curves is the least classical energy at which the two states meet, with the carrier at its band's edge. Tunnelling or a crossing off the line can make a real activation energy far lower, and a repulsive centre's field adds to it. Marcus's is (released − λ)²/4λ, for the mean relaxation energy λ, where the two are within twofold. A capture is inverted if it releases more than the final charge's relaxation energy. Light's energies are vertical ones, between the level and that band's edge. They're given where they lie in the gap and both charges keep the carrier on the defect, and don't show that it glows. A width is at half height, for a Gaussian. It takes one vibration along the line for all those in the cell, and so is narrower than they would give wherever soft and stiff ones both take part. A cross-section is for direct capture by many phonons alone, into one final structure, and is the coefficient over √(3kT/m), with the density-of-states mass. It leaves out capture through excited or hydrogen-like states, other vibrations, Auger capture and light, so a real one can be far larger. The carrier is taken to be in its band, though many oxides trap holes by themselves. A host's atom between the sites, with an empty site beside it, has sometimes just swung aside by about 1 Å, with its bonds whole. A small v is a vacancy.", "notes_with_values_in_HSE06_unless_they_name_another_method": ["Some of these results are doubtful; see the notes after them."], "band_gap_eV": {"HSE06": 3.02, "DD-r²SCAN": 4.08, "HISS": 4.04, "r²SCAN": 1.79}, "level_above_valence_band_eV": {"HSE06": 2.2, "DD-r²SCAN": 2.63, "HISS": 2.59, "r²SCAN": 1.4}, "distance_between_the_minima_u½Å": {"HSE06": 2.17, "DD-r²SCAN": 2.35, "HISS": 2.29, "r²SCAN": 2.37}, "longest_move_of_an_atom_Å": {"HSE06": 0.22, "DD-r²SCAN": 0.22, "HISS": 0.24, "r²SCAN": 0.19}, "part_of_each_relaxation_energy_from_ions_beyond_the_cell_eV": 0.26, "states": [{"charge": 1, "net_spin_μB": 1, "structure_in_HSE06": "One Ir lies on a 5-fold site of Ga, with 5 O at 1.88 to 2.06 Å.", "relaxation_energy_eV": {"HSE06": 1.15, "DD-r²SCAN": 1.23, "HISS": 1.29, "r²SCAN": 1.0}, "phonon_energy_meV": {"HSE06": 44, "DD-r²SCAN": 45, "HISS": 45, "r²SCAN": 39}, "Huang_Rhys_factor": {"HSE06": 24.0, "DD-r²SCAN": 26.0, "HISS": 27.0, "r²SCAN": 23.0}}, {"charge": 0, "net_spin_μB": 2, "structure_in_HSE06": "One Ir lies on a 5-fold site of Ga, with 5 O at 2.02 to 2.11 Å.", "relaxation_is_a_rough_one_from_an_extended_curve_in": "r²SCAN", "relaxation_energy_eV": {"HSE06": 1.15, "DD-r²SCAN": 1.24, "HISS": 1.31, "r²SCAN": 0.98}, "phonon_energy_meV": {"HSE06": 38, "DD-r²SCAN": 36, "HISS": 39, "r²SCAN": 31}, "Huang_Rhys_factor": {"HSE06": 27.0, "DD-r²SCAN": 31.0, "HISS": 31.0, "r²SCAN": 26.0}}], "electron_capture": {"reaction": "Ir_Ga(+1) + e⁻ → Ir_Ga(0)", "centre": "attractive", "energy_released_eV": {"HSE06": 0.82, "DD-r²SCAN": 1.45, "HISS": 1.46, "r²SCAN": 0.39}, "barrier_rests_on_an_extended_curve_in": "DD-r²SCAN", "barrier_on_the_curves_eV": {"HSE06": 0.02, "DD-r²SCAN": 0.01, "HISS": 0.0}, "Marcus's_barrier_eV": {"HSE06": 0.02, "DD-r²SCAN": 0.01, "HISS": 0.0, "r²SCAN": 0.09}, "emitted_light_eV": {"DD-r²SCAN": 0.21, "HISS": 0.15}, "absorbed_light_that_frees_the_carrier_eV": {"HSE06": 1.97, "DD-r²SCAN": 2.68, "HISS": 2.75, "r²SCAN": 1.4}, "direct_multiphonon_cross_section_at_300_K_cm²": {"HSE06": 3.1e-14, "DD-r²SCAN": 7.5e-14, "HISS": 7.8e-14, "r²SCAN": 2.6e-15}, "its_range_among_the_hybrids_in_decades": 0.4, "in_HSE06": {"coupling_eV_per_u½Å": 0.046, "coupling_taken_at": "Ir_Ga(0)", "Sommerfeld_factor_at_300_K": 6.9, "coefficient_at_300_K_cm³_per_s": 7.3e-07, "cross_section_cm²": {"150 K": 5.9e-14, "450 K": 2.1e-14}, "its_activation_energy_near_300_K_eV": -0.02}}, "hole_capture": {"reaction": "Ir_Ga(0) + h⁺ → Ir_Ga(+1)", "centre": "neutral", "energy_released_eV": {"HSE06": 2.2, "DD-r²SCAN": 2.63, "HISS": 2.59, "r²SCAN": 1.4}, "barrier_on_the_curves_eV": {"r²SCAN": 0.05}, "Marcus's_barrier_eV": {"HSE06": 0.24, "DD-r²SCAN": 0.39, "HISS": 0.32, "r²SCAN": 0.04}, "emitted_light_eV": {"HSE06": 1.05, "DD-r²SCAN": 1.4, "HISS": 1.29, "r²SCAN": 0.4}, "its_width_at_0_K_eV": {"HSE06": 0.52, "DD-r²SCAN": 0.51, "HISS": 0.55}, "absorbed_light_that_frees_the_carrier_eV": {"DD-r²SCAN": 3.87, "HISS": 3.89}, "doubts_on_the_cross_section": "The coupling along the line is very weak, as it is where symmetry forbids it, so other vibrations, or a band just past the edge, may carry the capture. With the coupling at Ir_Ga(0) instead, HSE06 gives 8.4e-21 cm².", "direct_multiphonon_cross_section_at_300_K_cm²": {"HSE06": 2.1e-19, "DD-r²SCAN": 1.4e-21, "HISS": 1.8e-20, "r²SCAN": 7.3e-17}, "its_range_among_the_hybrids_in_decades": 2.2, "in_HSE06": {"coupling_eV_per_u½Å": 0.0032, "coupling_taken_at": "Ir_Ga(+1)", "Sommerfeld_factor_at_300_K": 1.0, "coefficient_at_300_K_cm³_per_s": 1.7e-12, "cross_section_cm²": {"150 K": 6.9e-20, "450 K": 6.9e-19}, "its_activation_energy_near_300_K_eV": 0.07}}, "agreement_between_methods": {"the_level_lies": {"in the gap's upper half": "HSE06, DD-r²SCAN, HISS and r²SCAN"}, "the_lower_barrier_on_the_curves_is": {"the electron's": "HSE06, DD-r²SCAN and HISS", "neither, within 0.05 eV or both too high": "r²SCAN"}, "the_electron's_capture_is": {"not inverted": "HSE06 and r²SCAN", "inverted": "DD-r²SCAN and HISS"}, "the_hole's_capture_is": {"inverted": "HSE06, DD-r²SCAN, HISS and r²SCAN"}, "range_of_λ_among_the_hybrids_as_percent_of_its_mean": 12}, "atoms_in_HSE06": {"orbital_that_takes_the_carrier": "By Löwdin's projections at x = 0.5 and one k-point, which can make like atoms differ, it has 57% on Ir1 (mostly d), 21% on O1 (mostly p), 7% on O3 (mostly p) and 6% on O2 (mostly p), and 1% on the half of the atoms that is furthest from the defect.", "bonds_and_near_distances_that_change_most_Å_from_+1_to_0": ["O1–Ir1 1.885 → 2.106", "Ga1–O1 2.234 → 2.040", "Zn1–O2 2.401 → 2.283", "Zn2–O3 2.390 → 2.284", "O1–Zn3 2.068 → 1.963", "Zn4–O1 2.054 → 1.964"], "columns": "atom | place at x = 0, in Å from the defect's middle | move to x = 1, in Å | moments at x = 0 and 1, in μB | Bader charges likewise", "nearest_atoms": ["Ir1 | 0.00 0.00 0.00 | -0.02 0.00 0.00 | 0.65 1.44 | 1.74 1.42", "O1 | 1.60 0.96 -0.24 | 0.17 0.08 -0.10 | 0.11 0.18 | -1.08 -1.23", "O2 | 0.20 -1.93 -0.14 | -0.03 -0.07 -0.07 | 0.08 0.11 | -1.19 -1.23", "O3 | -1.56 1.16 -0.15 | -0.10 0.01 -0.06 | 0.08 0.11 | -1.18 -1.23", "O4 | 0.02 0.02 2.01 | 0.01 0.01 0.02 | 0.01 0.02 | -1.21 -1.23", "O5 | 0.07 0.05 -2.06 | 0.00 0.01 -0.01 | 0.00 -0.01 | -1.22 -1.24", "Ga1 | 1.69 1.00 -2.47 | 0.03 0.01 0.09 | 0.00 0.00 | 1.98 1.99", "Zn1 | 0.07 -1.93 -2.54 | 0.00 0.01 0.05 | 0.00 0.00 | 1.35 1.36", "Zn2 | -1.64 1.04 -2.54 | 0.00 0.00 0.05 | 0.00 0.00 | 1.35 1.36", "Zn3 | 3.41 0.03 0.14 | -0.01 0.02 0.00 | 0.01 0.01 | 1.37 1.35", "Zn4 | 1.72 2.98 0.14 | 0.02 -0.03 -0.01 | 0.01 0.01 | 1.37 1.35", "O6 | 3.28 0.03 -2.15 | 0.05 -0.03 -0.09 | 0.00 0.00 | -1.33 -1.34"]}, "curves_in_HSE06": {"columns": "x | Q in u½Å | the cell's energy in eV above its own minimum, of Ir_Ga(+1) | of Ir_Ga(0). Brackets mark a point that the curve leaves out, as one charge's electrons are changing their state there or before it, and a dash one that wasn't obtained.", "points": ["-1.32 | -2.86 | 2.629 | –", "-1.01 | -2.20 | 1.432 | –", "-0.70 | -1.52 | 0.630 | –", "-0.37 | -0.81 | 0.166 | (1.522)", "0.00 | 0.00 | 0.000 | 0.885", "0.25 | 0.54 | 0.064 | 0.487", "0.50 | 1.09 | 0.245 | 0.211", "0.75 | 1.63 | 0.524 | 0.052", "1.00 | 2.17 | 0.890 | 0.000", "1.41 | 3.06 | 1.637 | 0.132", "1.88 | 4.08 | 2.696 | 0.591", "2.36 | 5.13 | (3.670) | 1.397", "2.87 | 6.23 | – | 2.600"]}, "host_crystal": {"primitive_cell_Å": ["6.6346 0.0248 0.0275", "-1.6479 2.8543 0.0000", "1.6985 0.9806 8.6074"], "supercell_matrix": [[-2, -3, 1], [0, 3, -1], [-1, -3, -1]], "nearest_image_Å": 13.2, "means_over_directions_in_r²SCAN": {"optical_permittivity": 4.05, "static_permittivity": 11.9, "mean_longitudinal_optical_phonon_meV": 70}, "masses_of_one_band_and_valley_in_HSE06": {"electron": {"density_of_states": 0.25, "harmonic_mean": 0.25}, "hole": {"density_of_states": 2.1, "harmonic_mean": 1.7}}}, "notes_on_the_results": {"notes_with_values_in_HSE06_unless_they_name_another_method": ["At the other charge's structure Ir_Ga(+1) has a lower electronic state than the one whose values are given: by 0.06 eV in DD-r²SCAN (net spin 3 μB)."]}, "run_times": ["HSE06 relaxation and search for lower electronic states in our DFT code, 3 runs (168 atoms): 40 to 46 s each on one H200.", "HSE06 in our DFT code: both charges' relaxations, the points of both curves, and the searches for lower electronic states (168 atoms): 391 s on one H200.", "HSE06 relaxation of the perfect supercell, and band edges in the primitive cell, in our DFT code (168 atoms): 20 s on one H200.", "HSE06 electron–phonon couplings with the band edges in our DFT code (168 atoms): 190 s on one H200.", "DD-r²SCAN in our DFT code: both charges' relaxations, the points of both curves, and the searches for lower electronic states (168 atoms): 528 s on one H200.", "DD-r²SCAN relaxation of the perfect supercell, and band edges in the primitive cell, in our DFT code (168 atoms): 20 s on one H200.", "HISS in our DFT code: both charges' relaxations, the points of both curves, and the searches for lower electronic states (168 atoms): 514 s on one H200.", "HISS relaxation of the perfect supercell, and band edges in the primitive cell, in our DFT code (168 atoms): 41 s on one H200.", "r²SCAN in our DFT code: both charges' relaxations, the points of both curves, and the searches for lower electronic states (168 atoms): 1,619 s on 32 vCPUs (AMD EPYC).", "r²SCAN relaxation of the perfect supercell, and band edges in the primitive cell, in our DFT code (168 atoms): 36 s on 32 vCPUs (AMD EPYC)."]}